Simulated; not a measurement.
{"formula": "Na4ICl3", "space_group": "P2/c", "property": "relaxed structure and formation energy", "method": {"name": "r²SCAN+rVV10", "program": "dft"}, "notes": ["A learned potential took the relaxation's first steps, and DFT finished it. No distortion of lower symmetry was looked for, except any that an order of spins or orbitals brings, so the crystal may be unstable against one.", "The values with spin–orbit coupling rest on a further run, with no atom moved. All the others leave it out.", "The hull is built from a list of measured and predicted phases of these elements, in the same method. Most of those were relaxed by a learned potential and then loosely by DFT, which in a few left the potential's cell as it was.", "A label such as Na1 counts that element's sites, in the structure's order.", "The formation energy is relative to bcc Na, solid I₂ and Cl₂ molecules.", "Our list of phases has no other structure of this formula, so none was compared.", "The gap of a halide in r²SCAN+rVV10 is typically 25 to 35% too narrow, by our tests.", "With spin–orbit coupling a gap in r²SCAN+rVV10 is usually too narrow, so it needn't be nearer the real one than the gap without."], "structure": {"cell": {"a": 7.084, "b": 8.23, "c": 7.121, "beta": 109.66}, "sites": [["Na", "4g", 0.2529, 0.1102, 0.0167], ["Na", "4g", 0.2763, 0.3589, 0.4956], ["I", "2e", 0, 0.6276, 0.25], ["Cl", "2e", 0, 0.1198, 0.25], ["Cl", "2f", 0.5, 0.3669, 0.25], ["Cl", "2f", 0.5, 0.8795, 0.25]], "relaxed_in": "r²SCAN+rVV10", "before_relaxation": {"source": "a calculated one from the Alexandria database", "space_group": "P2/c", "cell": {"a": 7.243, "b": 8.413, "c": 7.259, "beta": 109.73}, "sites": [["Na", "4g", 0.2516, 0.1102, 0.0172], ["Na", "4g", 0.2759, 0.3584, 0.495], ["I", "2e", 0, 0.6266, 0.25], ["Cl", "2e", 0, 0.1191, 0.25], ["Cl", "2f", 0.5, 0.3652, 0.25], ["Cl", "2f", 0.5, 0.8793, 0.25]]}}, "values": {"formation_energy_eV_per_atom": -1.947, "energy_above_hull_meV_per_atom": 32, "cohesive_energy_eV_per_atom": 3.19, "band_gap_eV": 4.57, "gap_is_direct": false, "least_direct_gap_eV": 4.59, "density_g_per_cm3": 2.76, "volume_Å3_per_atom": 24.43, "magnetic_order": "none", "formation_energy_with_spin_orbit_eV_per_atom": -1.943, "band_gap_with_spin_orbit_eV": 4.41, "least_direct_gap_with_spin_orbit_eV": 4.41, "dimensions_of_bonding": 3, "is_polar": false, "nearest_neighbours_Å": {"Na–Cl": 2.73, "Na–I": 3.03}, "neighbours": {"Na1": "5 Cl at 2.73 to 2.99 Å and 1 I at 3.03 Å [NaCl₅I octahedron, angles 86 to 94°]", "Na2": "4 Cl at 2.73 to 2.99 Å and 2 I at 3.08 Å [NaCl₄I₂ octahedron, angles 84 to 96°]", "I": "6 Na (2 at 3.03 and 4 at 3.08 Å)", "Cl1": "6 Na (2 at 2.82, 2 at 2.85 and 2 at 2.91 Å)", "Cl2": "6 Na (2 at 2.73, 2 at 2.89 and 2 at 2.99 Å)", "Cl3": "6 Na (2 at 2.73, 2 at 2.78 and 2 at 2.99 Å)"}, "shortest_distances_of_other_pairs_Å": {"Na–Na": 3.87}, "lowest_mixture_of_other_formulas": [{"formula": "NaCl", "space_group": "Fm-3m", "share_of_atoms": 0.75, "formation_energy_eV_per_atom": -2.147, "structure_is_from": "the Materials Project"}, {"formula": "NaI", "space_group": "Fm-3m", "share_of_atoms": 0.25, "formation_energy_eV_per_atom": -1.472, "structure_is_from": "the Materials Project"}], "energy_above_that_mixture_meV_per_atom": 32}, "notes_on_the_results": {"notes": ["Through its 1 I and 5 Cl, Na1 shares edges with 12 Na, and corners with 6 Na (Na–Cl/I–Na 175 to 177°). Through its 2 I and 4 Cl, Na2 shares edges with 12 Na, and corners with 6 Na (Na–Cl/I–Na 175 to 177°).", "The relaxed crystal is itself among the listed phases, one from Alexandria.", "No moments survive from a start with parallel spins.", "The band gap is indirect, from the zone-boundary point k = (0, 0.5, 0) to Γ. The least direct gap lies at Γ. Here k is in the reciprocal axes of the conventional cell."], "on_the_method": {"known_error": "On compounds with a large volume per atom in our tests, it missed measured formation enthalpies by 0.06 eV per atom and volumes by 1.7% on average. Its competing phases and elements may have used any of our builds. Put on one zero, their energies agreed within 0.13 meV per atom in nine of ten, but about one magnetic run in fifty ended in another state."}}, "run_times": {"relaxation_and_ground_state": ["The learned potential PET-MAD, first guess at the structure, which DFT may not use (16 atoms): 8 s on 4 vCPUs (AMD EPYC).", "r²SCAN+rVV10 single point, 2 runs (16 atoms): 6 s (36 k-points, spin-polarised) and 8 s (120 k-points) on 16 vCPUs (Intel Xeon).", "r²SCAN+rVV10 single point (16 atoms, 16 k-points): 11 s on 4 vCPUs (Intel Xeon).", "r²SCAN+rVV10 relaxation (16 atoms, 36 k-points, 4 steps): 7 s on 16 vCPUs (Intel Xeon).", "r²SCAN+rVV10 single point with band energies, 2 runs (16 atoms, 36 k-points): 5 s (bands at 46 k-points) and 5 s (bands at 12 k-points) on 16 vCPUs.", "r²SCAN+rVV10+SOC single point with band energies, 2 runs (16 atoms, 16 k-points): 10 s (bands at 14 k-points) and 13 s (with a search for the band edges over many further k-points) on 16 vCPUs (Intel Xeon).", "Together these used 16 vCPU-minutes."]}}